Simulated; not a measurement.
{"formula": "Fe21O23", "space_group": "P1", "property": "vacancy", "of": {"defect": "O vacancy", "charge": 0}, "method": {"name": "r²SCAN+U (U = 2.5 eV on Fe) supercell, relaxed in a fixed cell", "program": "dft", "known_error": ""}, "notes": ["Only the neutral defect was calculated, though in a crystal with a gap a charged one may cost less.", "An element's sites are numbered in the order in which the structure lists them.", "The remaining notes are on the crystal's structure and ground state.", "In our tests on oxides, the gap in r²SCAN with a U missed measured ones by 0.5 eV on average, and was about as often too wide as too narrow.", "r²SCAN+U can choose the wrong magnetic order, or give one to a crystal that really has none."], "caution": "The crystal's structure or ground state is in some doubt; see the notes after the results.", "values": {"formation_energy_with_its_atom_put_in_its_element_eV": null, "element_as": null, "change_of_net_moment_muB": null}, "structure": {"cell": {"a": 6.864, "b": 8.032, "c": 9.658, "alpha": 82.28, "beta": 73.12, "gamma": 64.49}, "sites": [["Fe", "1a", 0, 0, 0], ["Fe", "1a", 0.0155, 0.4384, 0.3542], ["Fe", "1a", 0.0649, 0.8788, 0.7088], ["Fe", "1a", 0.1023, 0.313, 0.0538], ["Fe", "1a", 0.1659, 0.7366, 0.4001], ["Fe", "1a", 0.2531, 0.614, 0.0988], ["Fe", "1a", 0.2871, 0.0572, 0.4436], ["Fe", "1a", 0.3349, 0.4763, 0.7893], ["Fe", "1a", 0.3858, 0.9031, 0.1414], ["Fe", "1a", 0.4134, 0.3567, 0.4825], ["Fe", "1a", 0.4573, 0.8024, 0.8232], ["Fe", "1a", 0.5124, 0.2205, 0.1805], ["Fe", "1a", 0.5509, 0.6487, 0.521], ["Fe", "1a", 0.5763, 0.0978, 0.8763], ["Fe", "1a", 0.6688, 0.9648, 0.578], ["Fe", "1a", 0.7313, 0.3953, 0.9245], ["Fe", "1a", 0.7691, 0.8174, 0.2716], ["Fe", "1a", 0.8183, 0.2624, 0.6243], ["Fe", "1a", 0.8396, 0.7085, 0.9725], ["Fe", "1a", 0.8886, 0.1375, 0.3132], ["Fe", "1a", 0.9445, 0.5591, 0.6688], ["O", "1a", 0.0172, 0.4527, 0.8796], ["O", "1a", 0.085, 0.8549, 0.2008], ["O", "1a", 0.1092, 0.2974, 0.5459], ["O", "1a", 0.1572, 0.7469, 0.9077], ["O", "1a", 0.2003, 0.1783, 0.2454], ["O", "1a", 0.2334, 0.6046, 0.6063], ["O", "1a", 0.2999, 0.0546, 0.9607], ["O", "1a", 0.3192, 0.4707, 0.289], ["O", "1a", 0.3741, 0.8965, 0.6298], ["O", "1a", 0.3991, 0.3654, 0.9892], ["O", "1a", 0.4297, 0.8124, 0.343], ["O", "1a", 0.5364, 0.2215, 0.6631], ["O", "1a", 0.5328, 0.6556, 0.0098], ["O", "1a", 0.5761, 0.0904, 0.3814], ["O", "1a", 0.6566, 0.5164, 0.7178], ["O", "1a", 0.6848, 0.9564, 0.0852], ["O", "1a", 0.7312, 0.3934, 0.4371], ["O", "1a", 0.775, 0.8331, 0.7667], ["O", "1a", 0.8426, 0.2391, 0.1129], ["O", "1a", 0.8566, 0.7159, 0.4622], ["O", "1a", 0.8591, 0.146, 0.8178], ["O", "1a", 0.9768, 0.5602, 0.1512], ["O", "1a", 0.9888, 0.02, 0.5041]], "relaxed_in": "r²SCAN+U (U = 2.5 eV on Fe)", "starting_structure": "a calculated one from the Materials Project"}, "ground_state": {"method": "r²SCAN+U", "program": "dft", "energy_above_hull_meV_per_atom": 42, "magnetic_order": "antiferromagnetic"}, "notes_on_the_results": {"notes": ["Its energy isn't settled. It changes how the orbitals are filled over 5.1 Å away, so the supercell has left the crystal's state. In a supercell of 264 atoms that repeats every 12.6 Å, the calculation gave 3.88 eV for the vacancy on O10, against O₂'s fitted energy. A lone vacancy's energy in this crystal may be very different, so nothing here counts as a value. A learned potential (PET-OMat) finds the crystal itself ready to distort, which may be its own error, so DFT started from the undistorted crystal. Other minima weren't looked for, and one may be lower.", "The remaining notes are on the crystal's structure and ground state.", "The lowest calculated mixture of competing phases rests on the fitted energy of Fe, with which that metal's compounds are usually off by 0.1 eV for each of its atoms, and seldom by over 0.3. Alloys and other metal-rich compounds of Fe are left out in r²SCAN+U, and one of them might lower the mixture."]}, "run_times": {"this_property": ["Choice of a supercell: 2 s on 16 vCPUs (AMD EPYC).", "The learned potential PET-OMat, relaxations of a supercell with a vacancy (263 atoms, 23 defect positions): 6.8 min on 16 vCPUs (AMD EPYC).", "The DFT code, 5 runs: 38 to 96 s each on one H100 GPU, summing to 5.6 min.", "The DFT code, 8 runs: 16 to 70 min each on 32 vCPUs, summing to 4.4 h.", "r²SCAN+U relaxation in a fixed cell, 5 runs (263 atoms, 4 k-points, spin-polarised): from 83 s (11 steps) to 2.2 min (24 steps) on one H100 GPU, summing to 8.5 min.", "r²SCAN+U relaxation in a fixed cell, 4 runs (4 k-points, spin-polarised): from 38 min (264 atoms, 10 steps) to 67 min (263 atoms, 15 steps) on 16 vCPUs (AMD EPYC), summing to 3.7 h.", "r²SCAN+U relaxation in a fixed cell, 2 runs (263 atoms, 4 k-points, spin-polarised): 51 min (26 steps) and 2.3 h (23 steps) on 32 vCPUs.", "r²SCAN+U single point (88 atoms, 12 k-points, spin-polarised): 4.2 min on 4 vCPUs (Intel Xeon 6975P-C).", "r²SCAN+U single point (88 atoms, 24 k-points, spin-polarised): 3.4 min on 16 vCPUs (AMD EPYC).", "r²SCAN+U relaxation in a fixed cell, 21 runs (263 atoms, 4 k-points, spin-polarised): from 37 s (7 steps) to 2.9 min (25 steps) on one H100 GPU, summing to 33 min.", "r²SCAN+U relaxation in a fixed cell, 28 runs (263 atoms, 4 k-points, spin-polarised): from 12 min (6 steps) to 80 min (21 steps) on 32 vCPUs, summing to 20 h.", "The DFT code: 2.1 min on one H100 GPU.", "The DFT code: 67 min on 32 vCPUs (AMD EPYC).", "r²SCAN+U single point, 3 runs (8 k-points, spin-polarised): from 21 s (263 atoms) to 1.8 min (264 atoms) on one H100 GPU, summing to 2.5 min.", "r²SCAN+U single point, 3 runs (263 atoms, 8 k-points, spin-polarised): 12 to 15 min each on 16 vCPUs (AMD EPYC), summing to 41 min.", "Together these used 981 vCPU-hours and 52 min of an H100.", "Its runs, timed or not, include those on the perfect crystal, but not any shared ones behind its element's energy."]}}